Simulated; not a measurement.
{"formula": "Ag8Au2Zn", "space_group": "C2/m", "property": "plasma frequency and Fermi velocity", "method": {"name": "r²SCAN", "program": "The DFT code and BoltzTraP2 26.3.1", "known_error": "In our tests on 28 metals, its plasma frequencies missed the measured ones by 13% in the median and were mostly too high, most of all in the magnets Fe and FeSn, at 1.7 and 2.6 times the measured."}, "notes": ["BoltzTraP2 interpolated the bands from 7192 irreducible k-points. The sums over the Fermi surface are at 300 K, without spin–orbit coupling. The plasma frequency is Drude's, unscreened. All electrons are taken to have one mean free path λ, which isn't calculated. Correlations that make electrons heavier are left out."], "structure": {"cell": {"a": 14.7, "b": 4.102, "c": 6.432, "beta": 104.97}, "sites": [["Ag", "4i", 0.0893, 0, 0.4479], ["Ag", "4i", 0.1798, 0, 0.9099], ["Ag", "4i", 0.3657, 0, 0.8218], ["Ag", "4i", 0.4552, 0, 0.2685], ["Au", "4i", 0.2741, 0, 0.3631], ["Zn", "2a", 0, 0, 0]], "relaxed_in": "r²SCAN", "starting_structure": "a calculated one from the Alexandria database"}, "values": {"plasma_frequency_eV": 7.59, "rms_fermi_velocity_1e5_m_per_s": 12.1, "resistivity_times_mean_free_path_1e-16_ohm_m2": 10.8, "lowest_plasma_frequency_eV": 7.39, "highest_plasma_frequency_eV": 7.74, "resistivity_times_mean_free_path_along_best_axis_1e-16_ohm_m2": 10.5, "resistivity_times_mean_free_path_along_worst_axis_1e-16_ohm_m2": 11.2}, "ground_state": {"method": "r²SCAN", "program": "dft", "energy_above_hull_meV_per_atom": 31, "magnetic_order": "none"}, "notes_on_the_results": {"notes": ["The plasma frequency is 7.74 eV at 21° from c, 7.63 along b and 7.39 at 10° from [101], with a root mean square of 7.59. On their own k-mesh, these sums have 0.25 states per eV and atom at the Fermi level.", "The resistivity times λ is 10.5 × 10⁻¹⁶ Ω m² at 19° from c, 10.6 along b and 11.2 at 19° from the normal to the bc plane, with a harmonic mean of 10.8."]}, "run_times": {"this_property": ["r²SCAN single point with band energies, 22 runs (11 atoms, 240 k-points): from 16 s (bands at 121 k-points) to 30 s (bands at 719 k-points) on 16 vCPUs (AMD EPYC), summing to 8.8 min.", "BoltzTraP2, band interpolation and Boltzmann transport, 4 runs (11 atoms): from 11 s (5 bands, 121 irreducible k-points) to 40 s (6 bands, 2,570 irreducible k-points) on 4 vCPUs (AMD EPYC), summing to 76 s.", "BoltzTraP2, band interpolation and Boltzmann transport (11 atoms, 6 bands, 7,192 irreducible k-points): 2.1 min on 32 vCPUs (AMD EPYC).", "Together these used 3.6 vCPU-hours."]}}